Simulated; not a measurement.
{"material": "amorphous SiO₂/largely crystalline HfO₂ with an oxide layer of 75% V and 25% W", "family": "dipole layers between amorphous silica and largely crystalline hafnia", "design": {"dopant": "W", "codopant": "V", "share": 75}, "added_cations_1e14_per_cm2": {"V": 5.44, "W": 1.81}, "method": "Learned potentials made this structure. NEP89 quenched the two films, and PET-MAD relaxed them, and then, with every mass set to 25 u, melted the middle of the stack at 5000 K, held it at 3200 K for 4.5 ps, cooled it to 1400 K in 9 ps and then to 100 K, and relaxed it. r²SCAN at 500 eV (PAW, Γ point, dipole correction) then relaxed it for up to 12 steps, towards 0.12 eV/Å. Atoms tagged 0 stayed where the potentials put them, and those tagged 2 moved as one body. The undoped stacks' and crystalline oxides' values were calculated beforehand in the DFT code, with the same PAW files. A threshold shift is the vacuum step of a blank, which is the same stack with a layer of HfO₂, less this stack's.", "check_against_measurements": "This method missed its check: for six elements, differences between mean shifts were 0.32 V off, where 0.25 was allowed and predicting no change gives 0.44. That supports a large change's direction, and not its size. The other quantities are unchecked. No measured shift was compared for V. No measured shift was compared for W.", "limits": "There is no silicon channel, gate metal or fixed charge, and the layer was put at the interface by hand. The potentials have no explicit long-range electrostatics. PET-MAD's energies favour large dipoles more than r²SCAN's do, so it probably exaggerates differences between layers. The slab's free faces can set its gap. The melt's height is fixed by an assumed volume for each oxide, which the added thickness mostly repeats.", "note": "This is one small glass. Its step scatters from glass to glass by 0.6 to 1.2 V, depending on the layer, so only the mean of many is a prediction. A state's shares are as the DFT code divides it among the atoms, and another division would give other shares.", "zero_of_the_shifts": "The blank only adds HfO₂ to HfO₂, which should shift nothing, yet its vacuum step lies 0.26 ± 0.05 V from that of the stack with no layer, for an unknown cause. So the zero of these shifts is unsure by about that much, and those from the blank were mostly more negative than the measured ones. This layer's mean shift is negative from the blank and positive from the stack with no layer, so the calculation doesn't show which way it moves a threshold.", "threshold_shift_of_all_cells_V": {"mean": -0.19, "standard_error": 0.072, "cells": 119, "mean_from_the_stack_with_no_layer": 0.081}, "r2SCAN": {"vacuum_step_hafnia_less_silica_eV": -0.888, "slab_gap_eV": 2.16, "highest_filled_state_shares": {"Si": 0.0, "O": 0.95, "Hf": 0.05, "W": 0.0, "V": 0.0}, "lowest_empty_state_shares": {"Si": 0.0, "O": 0.26, "Hf": 0.02, "W": 0.01, "V": 0.7}, "threshold_shift_V": -0.517, "largest_force_left_eV_per_angstrom": 0.066, "dopants": {"V": {"effective_coordination_number": 3.79, "oxygen_bond_angstrom": 1.716, "share_of_its_oxygens_on_Si": 0.14, "share_of_its_oxygens_on_Hf": 0.52}, "W": {"effective_coordination_number": 4.48, "oxygen_bond_angstrom": 1.84, "share_of_its_oxygens_on_Si": 0.4, "share_of_its_oxygens_on_Hf": 0.3}}, "Si_O_Si_bridges": 44, "oxygens_on_one_Si": 8, "O_O_bonds": 0}, "structure_from_the_learned_potentials": {"cell_angstrom": [10.5, 10.5, 30.0], "elements": "Si O Si O O Si Si O Si O O O O Si O Si O O O O Si O Si O O Si Si Si O O O O Si O O Si O O O Si O O O Si O Si O O O O O O O Si Si O O O O O O O Si Si Si O Si O O Si O O O Hf O O O Hf Hf O Hf O O O O O O O O O O Hf O O O Hf O O O Hf O O O O O Hf O O O Hf O Hf O Hf Hf O Hf O O O O O Hf Hf O Hf Hf O O O Hf O Hf Hf O O Hf O O O Hf O Hf Hf O O O W O V O O O O O O O O V O O V O W O O O O O O V V V", "tags": "00001100011011111111101000011110101011010100110101001100111000000000110012211121221212212221111111212211222122122122121112221111221221122122211111111111111111111111111111111", "positions_angstrom": [[4.75, 7.036, 8.533], [2.42, 5.132, 5.787], [0.911, 1.338, 6.052], [9.968, 1.146, 5.283], [8.39, 0.667, 11.841], [7.191, 5.545, 9.16], [4.015, 5.354, 6.164], [6.361, 6.863, 8.743], [9.177, 10.267, 5.716], [6.29, 8.812, 13.295], [5.697, 0.759, 11.737], [8.077, 5.046, 7.885], [1.908, 3.639, 12.794], [4.271, 0.794, 10.953], [6.094, 4.672, 10.008], [9.856, 5.994, 10.342], [2.632, 4.346, 10.345], [6.964, 9.089, 10.872], [4.525, 0.912, 9.346], [1.878, 8.935, 9.418], [1.648, 4.819, 9.189], [4.184, 5.686, 7.773], [2.908, 8.52, 10.62], [8.884, 2.545, 7.997], [4.571, 6.675, 5.376], [6.017, 2.934, 6.139], [1.333, 4.062, 6.38], [7.055, 0.224, 11.029], [1.915, 7.88, 11.779], [8.666, 7.9, 12.399], [3.527, 9.879, 11.231], [9.097, 10.41, 7.356], [0.529, 2.763, 12.997], [2.568, 8.235, 5.395], [3.474, 2.083, 11.467], [8.727, 3.839, 7.024], [10.15, 7.463, 9.638], [7.095, 0.976, 9.579], [7.56, 3.459, 5.935], [7.047, 8.002, 12.109], [10.188, 4.301, 6.387], [0.517, 1.78, 14.278], [1.618, 2.688, 5.546], [0.97, 7.788, 8.748], [1.815, 6.389, 8.805], [9.928, 0.6, 11.303], [4.386, 8.223, 7.472], [0.042, 9.712, 11.904], [6.209, 0.022, 7.391], [9.85, 0.561, 9.707], [0.701, 8.116, 7.214], [10.209, 9.089, 5.195], [0.08, 4.734, 9.655], [3.128, 3.647, 11.72], [6.171, 10.5, 5.761], [0.667, 1.459, 7.651], [8.278, 5.862, 10.316], [7.084, 3.986, 12.283], [4.053, 7.515, 9.966], [5.818, 1.536, 5.3], [7.659, 10.104, 5.186], [1.819, 3.884, 7.902], [4.148, 8.184, 5.85], [5.887, 1.155, 8.501], [1.2, 8.951, 5.909], [4.926, 4.071, 5.747], [9.696, 1.158, 8.242], [5.078, 9.391, 5.26], [6.284, 6.555, 11.943], [5.951, 4.964, 11.631], [1.77, 10.483, 5.921], [5.759, 2.565, 7.71], [8.692, 0.927, 17.254], [4.352, 2.539, 24.39], [0.352, 9.543, 22.802], [1.115, 6.097, 19.275], [4.354, 0.917, 20.313], [8.031, 1.004, 19.033], [7.018, 7.789, 23.287], [3.905, 8.944, 19.915], [4.354, 6.038, 24.389], [3.209, 0.79, 24.812], [1.547, 0.702, 21.168], [5.651, 7.788, 24.76], [2.613, 5.478, 15.278], [0.354, 6.041, 22.802], [5.602, 9.542, 22.804], [3.986, 3.481, 19.822], [0.399, 4.289, 24.757], [8.128, 2.539, 22.998], [8.13, 6.04, 22.997], [2.649, 0.554, 19.351], [9.601, 4.255, 20.942], [9.404, 8.044, 20.68], [9.52, 0.627, 20.415], [6.57, 5.979, 16.359], [4.832, 5.056, 16.759], [1.47, 7.782, 21.206], [8.458, 4.29, 24.81], [10.342, 6.155, 20.746], [5.599, 2.54, 22.803], [3.21, 7.79, 24.811], [10.25, 3.307, 16.402], [1.353, 9.414, 19.15], [0.349, 2.538, 22.799], [9.603, 2.538, 24.386], [3.207, 4.29, 24.814], [3.165, 10.373, 17.423], [5.649, 4.288, 24.759], [9.606, 9.538, 24.39], [1.582, 2.178, 19.1], [9.603, 6.038, 24.387], [0.402, 0.79, 24.759], [9.484, 1.465, 15.552], [1.767, 4.29, 23.286], [2.88, 9.54, 23.0], [5.584, 9.669, 20.693], [5.602, 6.039, 22.802], [6.777, 0.882, 21.162], [6.679, 7.974, 21.05], [1.659, 4.177, 21.025], [8.46, 0.791, 24.814], [4.354, 9.54, 24.388], [7.017, 0.79, 23.288], [3.625, 5.977, 19.847], [0.17, 9.544, 20.78], [8.081, 4.198, 19.495], [3.03, 7.474, 17.323], [2.877, 2.54, 23.001], [2.881, 6.038, 23.0], [5.569, 2.558, 20.697], [5.65, 0.791, 24.761], [1.766, 0.789, 23.285], [2.486, 7.646, 19.434], [8.143, 4.784, 17.262], [8.129, 9.54, 23.006], [1.768, 7.789, 23.286], [6.537, 6.896, 18.106], [8.46, 7.787, 24.813], [0.401, 7.791, 24.758], [7.016, 4.289, 23.286], [9.168, 5.088, 14.786], [7.722, 7.839, 19.324], [0.239, 2.49, 20.558], [1.083, 9.03, 16.292], [6.843, 4.705, 14.709], [10.442, 6.156, 11.844], [0.084, 7.929, 12.441], [2.424, 4.527, 17.822], [5.341, 8.844, 14.797], [10.457, 6.498, 16.579], [0.406, 1.804, 11.672], [8.11, 7.403, 15.648], [8.732, 6.07, 19.454], [0.23, 7.818, 14.147], [5.353, 7.243, 15.332], [9.392, 9.851, 15.296], [6.055, 9.76, 15.869], [8.01, 3.87, 13.779], [4.47, 4.496, 12.13], [9.659, 3.64, 12.955], [2.718, 9.067, 16.448], [6.717, 2.56, 19.022], [9.59, 8.246, 16.143], [6.82, 4.147, 21.083], [3.521, 9.197, 14.918], [6.906, 9.762, 19.119], [8.008, 2.322, 14.543], [9.137, 8.613, 17.818], [9.311, 2.702, 19.11], [3.228, 5.64, 16.718], [2.729, 4.576, 19.595], [9.667, 4.894, 16.346]]}, "structure_after_r2SCAN": {"cell_angstrom": [10.5, 10.5, 30.0], "elements": "Si O Si O O Si Si O Si O O O O Si O Si O O O O Si O Si O O Si Si Si O O O O Si O O Si O O O Si O O O Si O Si O O O O O O O Si Si O O O O O O O Si Si Si O Si O O Si O O O Hf O O O Hf Hf O Hf O O O O O O O O O O Hf O O O Hf O O O Hf O O O O O Hf O O O Hf O Hf O Hf Hf O Hf O O O O O Hf Hf O Hf Hf O O O Hf O Hf Hf O O Hf O O O Hf O Hf Hf O O O W O V O O O O O O O O V O O V O W O O O O O O V V V", "tags": "00001100011011111111101000011110101011010100110101001100111000000000110012211121221212212221111111212211222122122122121112221111221221122122211111111111111111111111111111111", "positions_angstrom": [[4.75, 7.036, 8.533], [2.42, 5.132, 5.787], [0.911, 1.338, 6.052], [9.968, 1.146, 5.283], [8.401, 0.745, 11.852], [7.244, 5.572, 9.193], [4.015, 5.354, 6.164], [6.361, 6.863, 8.743], [9.177, 10.267, 5.716], [6.406, 8.839, 13.365], [5.72, 0.767, 11.734], [8.077, 5.046, 7.885], [1.983, 3.808, 12.692], [4.292, 0.833, 10.956], [6.241, 4.668, 10.123], [9.932, 6.031, 10.425], [2.795, 4.39, 10.263], [7.048, 9.119, 10.906], [4.531, 0.928, 9.346], [1.9, 8.944, 9.383], [1.706, 4.834, 9.191], [4.184, 5.686, 7.773], [2.933, 8.564, 10.59], [8.884, 2.545, 7.997], [4.571, 6.675, 5.376], [6.017, 2.934, 6.139], [1.333, 4.062, 6.38], [7.087, 0.256, 11.033], [1.963, 7.946, 11.77], [8.758, 7.983, 12.502], [3.533, 9.927, 11.209], [9.097, 10.41, 7.356], [0.616, 2.962, 12.998], [2.568, 8.235, 5.395], [3.533, 2.144, 11.473], [8.727, 3.839, 7.024], [10.189, 7.485, 9.676], [7.106, 0.982, 9.569], [7.56, 3.459, 5.935], [7.152, 8.061, 12.159], [10.188, 4.301, 6.387], [0.735, 2.087, 14.338], [1.618, 2.688, 5.546], [0.97, 7.788, 8.748], [1.826, 6.398, 8.773], [9.942, 0.706, 11.33], [4.386, 8.223, 7.472], [0.088, 9.819, 11.911], [6.209, 0.022, 7.391], [9.878, 0.629, 9.731], [0.701, 8.116, 7.214], [10.209, 9.089, 5.195], [0.177, 4.757, 9.777], [3.238, 3.729, 11.676], [6.171, 10.5, 5.761], [0.667, 1.459, 7.651], [8.356, 5.913, 10.318], [7.159, 4.159, 12.599], [4.065, 7.533, 9.961], [5.818, 1.536, 5.3], [7.659, 10.104, 5.186], [1.819, 3.884, 7.902], [4.148, 8.184, 5.85], [5.887, 1.155, 8.501], [1.2, 8.951, 5.909], [4.926, 4.071, 5.747], [9.696, 1.158, 8.242], [5.078, 9.391, 5.26], [6.383, 6.631, 11.964], [6.079, 5.022, 11.738], [1.77, 10.483, 5.921], [5.759, 2.565, 7.71], [9.445, 1.379, 17.645], [5.104, 3.219, 24.728], [1.104, 10.222, 23.139], [1.85, 6.805, 19.612], [5.146, 1.604, 20.52], [8.79, 1.65, 19.418], [7.77, 8.469, 23.625], [4.627, 9.659, 20.247], [5.106, 6.717, 24.726], [3.961, 1.469, 25.149], [2.329, 1.354, 21.486], [6.403, 8.467, 25.097], [3.433, 6.016, 15.633], [1.106, 6.721, 23.139], [6.354, 10.221, 23.141], [4.761, 4.203, 20.198], [1.151, 4.968, 25.094], [8.88, 3.219, 23.336], [8.882, 6.719, 23.334], [3.395, 1.199, 19.653], [10.377, 4.912, 21.245], [10.133, 8.725, 20.966], [10.278, 1.31, 20.807], [7.264, 6.492, 16.723], [5.576, 5.522, 17.205], [2.209, 8.472, 21.548], [9.21, 4.969, 25.147], [11.08, 6.832, 21.075], [6.351, 3.22, 23.14], [3.962, 8.47, 25.148], [10.828, 3.683, 16.574], [2.054, 10.07, 19.475], [1.101, 3.218, 23.136], [10.356, 3.218, 24.724], [3.96, 4.97, 25.152], [3.704, 10.949, 17.661], [6.402, 4.968, 25.096], [10.358, 10.218, 24.727], [2.359, 2.842, 19.437], [10.355, 6.718, 24.724], [1.154, 1.47, 25.096], [9.912, 1.897, 15.824], [2.519, 4.969, 23.623], [3.632, 10.22, 23.337], [6.337, 10.338, 21.023], [6.354, 6.718, 23.14], [7.531, 1.543, 21.492], [7.407, 8.631, 21.379], [2.424, 4.865, 21.361], [9.212, 1.471, 25.151], [5.106, 10.219, 24.726], [7.769, 1.469, 23.626], [4.371, 6.698, 20.249], [0.912, 10.209, 21.128], [8.851, 4.84, 19.811], [3.728, 8.097, 17.669], [3.629, 3.22, 23.338], [3.633, 6.718, 23.337], [6.336, 3.23, 21.025], [6.402, 1.471, 25.098], [2.518, 1.468, 23.622], [3.216, 8.337, 19.775], [8.822, 5.276, 17.53], [8.881, 10.219, 23.343], [2.521, 8.469, 23.623], [7.272, 7.429, 18.452], [9.212, 8.466, 25.151], [1.153, 8.47, 25.095], [7.768, 4.969, 23.623], [9.64, 5.375, 14.932], [8.435, 8.445, 19.645], [1.008, 3.15, 20.878], [1.661, 9.402, 16.481], [7.3, 5.256, 14.946], [10.502, 6.27, 11.922], [0.174, 8.061, 12.492], [3.158, 5.221, 18.203], [5.86, 9.224, 14.995], [11.056, 6.861, 16.666], [0.376, 1.928, 11.744], [8.683, 7.859, 15.872], [9.495, 6.709, 19.763], [0.464, 8.1, 14.188], [5.899, 7.783, 15.887], [9.925, 10.289, 15.557], [6.779, 10.309, 15.691], [8.263, 4.21, 14.017], [4.568, 4.552, 12.14], [9.776, 3.882, 13.012], [3.289, 9.601, 16.732], [7.484, 3.203, 19.356], [10.2, 8.673, 16.338], [7.599, 4.802, 21.41], [4.098, 9.672, 15.216], [7.672, 10.388, 19.457], [8.324, 2.762, 14.945], [9.81, 9.017, 18.022], [10.079, 3.331, 19.424], [4.031, 6.247, 17.071], [3.499, 5.285, 19.97], [10.263, 5.283, 16.459]]}, "run_times": ["melt and quench of 2 cells with the learned potential PET-MAD, 64 runs (173 atoms): 3,516 to 6,441 s each on 4 vCPUs (AMD EPYC).", "r²SCAN relaxation, 128 runs (173 atoms): 107 to 1,546 s each on 16 vCPUs (AMD EPYC, Intel Xeon).", "HSE06 single point, 4 runs (173 atoms): 647 to 3,188 s each on 16 vCPUs (AMD EPYC, Intel Xeon)."]}